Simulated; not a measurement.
{"formula": "CsFeO2", "space_group": "Fd-3m", "property": "effective masses", "method": {"name": "r²SCAN+U without spin–orbit coupling or phonons, as the bare bands' conductivity masses, averaged over each edge's carriers at 300 K", "program": "The DFT code and BoltzTraP2 26.3.1"}, "notes": ["The distance to the next band is the least at one k-point, among the states within 0.1 eV of the edge.", "The moments are held in their order, which a real crystal may have lost at 300 K. Another order, even of nearly the same energy, can halve or double a heavy mass.", "These masses can depend strongly on the U, and with the same U two codes differed by a quarter in one of our tests. Real carriers in such a crystal may hop as small polarons, which are left out.", "The remaining notes are on the crystal's structure and ground state.", "A real form can lie above another if it is made at high pressure or temperature. DFT can also misrank two forms, as r²SCAN puts rutile above anatase, and hcp Co above bcc.", "In our tests on oxides, the gap in r²SCAN with a U missed measured ones by 0.5 eV on average, and was about as often too wide as too narrow.", "r²SCAN+U can choose the wrong magnetic order, or give one to a crystal that really has none."], "caution": "Some of these results are doubtful; see the notes after them.", "structure": {"origin_choice": 2, "cell": {"a": 8.538}, "sites": [["Cs", "8a", 0.125, 0.125, 0.125], ["Fe", "8b", 0.375, 0.375, 0.375], ["O", "16d", 0.5, 0.5, 0.5]], "relaxed_in": "r²SCAN+U (U = 2.5 eV on Fe)", "starting_structure": "a calculated one from the Materials Project"}, "values": {"electron_mass_mₑ": 9.9, "electron_density_of_states_mass_mₑ": 20, "effective_density_of_conduction_states_at_300_K_per_cm3": 2.2e+21, "conduction_bottom_at": "W", "distance_to_the_next_conduction_band_of_its_spin_eV": 0.03, "hole_mass_mₑ": 5.9, "hole_density_of_states_mass_mₑ": 14, "effective_density_of_valence_states_at_300_K_per_cm3": 1.4e+21, "valence_top_at": "X", "distance_to_the_next_valence_band_of_its_spin_eV": 0.0}, "ground_state": {"method": "r²SCAN+U", "program": "dft", "energy_above_hull_meV_per_atom": 23, "magnetic_order": "antiferromagnetic"}, "notes_on_the_results": {"notes": ["Two bands of one spin meet at the valence top.", "HSE06 puts the conduction bottom at Γ, so the electrons' masses may differ from these.", "The remaining notes are on the crystal's structure and ground state.", "The crystal lies 23 meV per atom above another structure of this formula, one from the Materials Project in space group Pbca."], "on_the_method": {"known_error": "We have no test on magnets or on bands as narrow as its electrons' and holes', whose masses depend strongly on the functional and the U, and whose real carriers often hop as small polarons."}}, "run_times": {"this_property": ["r²SCAN+U single point with band energies, 2 runs (8 atoms, 6×6×6 k-mesh, spin-polarised): 9 s (bands at 3 k-points) and 11 s (bands at 20 k-points) on 4 vCPUs (AMD EPYC).", "r²SCAN+U single point with band energies, 3 runs (8 atoms, 6×6×6 k-mesh, spin-polarised): from 13 s (bands at 114 k-points) to 34 s (bands at 320 k-points) on 16 vCPUs (AMD EPYC), summing to 71 s.", "BoltzTraP2, band interpolation and Boltzmann transport (8 atoms, 18 bands, 105 irreducible k-points): 18 s on 4 vCPUs (AMD EPYC).", "Together these used 21 vCPU-minutes."]}}